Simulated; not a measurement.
{"formula": "V3OF5", "space_group": "C2/m", "property": "effective masses", "method": {"name": "r²SCAN+U without spin–orbit coupling or phonons, as the bare bands' conductivity masses, averaged over each edge's carriers at 300 K", "program": "The DFT code and BoltzTraP2 26.3.1"}, "notes": ["A carrier's mass is the harmonic mean over directions.", "The distance to the next band is the least at one k-point, among the states within 0.1 eV of the edge.", "The masses are averaged over magnetic domains.", "The moments are held in their order, which a real crystal may have lost at 300 K. Another order, even of nearly the same energy, can halve or double a heavy mass.", "Values are capped at 50 mₑ. A heavier mass is only rough, and the interpolation's noise can make it far too light.", "These masses can depend strongly on the U, and with the same U two codes differed by a quarter in one of our tests. Real carriers in such a crystal may hop as small polarons, which are left out.", "The remaining notes are on the crystal's structure and ground state.", "In our tests on five chlorides and bromides, the gap in r²SCAN with a U was up to 1.5 eV too narrow. We have tested no fluoride, whose gap may be several eV too narrow.", "r²SCAN+U can choose the wrong magnetic order, or give one to a crystal that really has none."], "caution": "Some of these results are doubtful; see the notes after them.", "structure": {"cell": {"a": 9.179, "b": 6.804, "c": 7.313, "beta": 110.74}, "sites": [["V", "2a", 0, 0, 0], ["V", "2c", 0, 0, 0.5], ["V", "4i", 0.3153, 0, 0.3382], ["V", "4i", 0.3353, 0, 0.8309], ["O", "4i", 0.0964, 0, 0.2937], ["F", "4g", 0, 0.3013, 0], ["F", "4i", 0.2324, 0, 0.0368], ["F", "4i", 0.4457, 0, 0.6336], ["F", "8j", 0.1681, 0.1999, 0.663]], "relaxed_in": "r²SCAN+U (U = 1 eV on V)", "starting_structure": "a calculated one from the Alexandria database"}, "values": {"electron_mass_mₑ": 2.7, "electron_masses_by_direction_mₑ": {"along c": 0.91, "normal to the bc plane": "over 50", "along b": "over 50"}, "electron_density_of_states_mass_mₑ": 6.5, "effective_density_of_conduction_states_at_300_K_per_cm3": 4.2e+20, "distance_to_the_next_conduction_band_of_its_spin_eV": 0.94, "hole_mass_mₑ": "over 50", "hole_masses_by_direction_mₑ": {"at 6° from the normal to the ab plane": "over 50", "at 6° from a": "over 50", "along b": "over 50"}, "hole_density_of_states_mass_mₑ": 24, "effective_density_of_valence_states_at_300_K_per_cm3": 3e+21, "distance_to_the_next_valence_band_of_its_spin_eV": 0.09}, "ground_state": {"method": "r²SCAN+U", "program": "dft", "energy_above_hull_meV_per_atom": 31, "magnetic_order": "antiferromagnetic"}, "notes_on_the_results": {"notes": ["Electrons: 0.91 mₑ along c, 99 normal to the bc plane and 150 along b, with a harmonic mean of 2.69. Their density-of-states mass, with all bands and valleys, is 6.52 mₑ. At the edge's own wavevector, the next band of its spin lies 1.14 eV higher. Among the states within 0.1 eV of the edge, that vertical distance falls to about 0.94 eV.", "Holes: 55 mₑ at 6° from the normal to the ab plane, 140 at 6° from a and 170 along b, with a harmonic mean of 95. Their density-of-states mass, with all bands and valleys, is 24.2 mₑ. At the edge's own wavevector, the next band of its spin lies 0.17 eV lower. Among the states within 0.1 eV of the edge, that vertical distance falls to about 0.09 eV.", "The gap of these bands, 0.28 eV, is well under HSE06's, 0.47, but HSE06 can overstate the gaps of such compounds, so either may be the nearer.", "The real crystal may be a metal, without these band edges.", "The magnetic cell is twice as large as the crystal's primitive cell. That folds the bands, so the next band can be the same one, brought from another wavevector."], "on_the_method": {"known_error": "We have no test on magnets or on bands as narrow as its holes', whose masses depend strongly on the functional and the U, and whose real carriers often hop as small polarons."}}, "run_times": {"this_property": ["r²SCAN+U single point with band energies, 6 runs (36 atoms, 120 k-points, spin-polarised): from 35 s (bands at 1 k-point) to 4.0 min (bands at 320 k-points) on 16 vCPUs (AMD EPYC), summing to 15 min.", "BoltzTraP2, band interpolation and Boltzmann transport (36 atoms, 18 bands, 594 irreducible k-points): 17 s on 4 vCPUs (Intel Xeon).", "Together these used 3.9 vCPU-hours."]}}